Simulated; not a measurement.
{"formula": "YGa2Al", "space_group": "P4/mmm", "property": "orbital make-up of the electronic states", "method": {"name": "r²SCAN, with Löwdin's projections of the states", "program": "our DFT code", "known_error": "In our tests on 61 crystals, our DFT code and VASP agreed within 0.05 eV on a centre and 1 point on a share nine times in ten, but another choice of orbitals often changes a share by 10 to 60% of itself, and typically moves a centre by 0.1 eV, or by 0.3 for an early metal's d and 0.7 for a metal's p."}, "notes": ["Our DFT code projects the states on free atoms' orbitals, made orthogonal by Löwdin's method, and our own script averages over energy, so counts and shares are approximate.", "A shell's centre is the mean energy of the middle 80% of its filled states, over all its element's atoms, and its marks are the means around their 10% and 90% points. Its count includes its share of the bonds, so a formally empty shell has one too.", "Energies are from the Fermi level, and states are counted down to −17 eV. A shell may have gaps between its marks, so its centre is a mean and needn't be a level. Weight in a distant band can pull a mark far out, and the centre too.", "Densities of states are of both spins, and are converged to about 5%, except beside narrow peaks and in dips. Those at the Fermi level are averaged over about 0.1 eV, so beside a steep edge they take in its tail.", "The rest of the states lies in shells that aren't named, such as most elements' outer s, or in no orbital, as between the atoms. Most metals' empty p shells aren't projected on, so their neighbours' counts and shares take in part of that weight.", "The d shell of Y is wide enough to take in part of the neighbours' states, so its weight in the filled states and at the Fermi level can be too high."], "values": {"filled_shells": {"Y 4d": {"electrons_per_atom": 2.6, "centre_eV": -2.62, "lower_mark_eV": -6.5, "upper_mark_eV": -0.5}, "Ga 4s": {"electrons_per_atom": 1.1, "centre_eV": -6.28, "lower_mark_eV": -9.1, "upper_mark_eV": -2.5}, "Ga 4p": {"electrons_per_atom": 2.0, "centre_eV": -3.17, "lower_mark_eV": -7.4, "upper_mark_eV": -0.9}, "Al 3p": {"electrons_per_atom": 1.8, "centre_eV": -3.43, "lower_mark_eV": -8.1, "upper_mark_eV": -0.8}}, "states_at_the_fermi_level_per_eV_per_atom": 0.4, "mean_states_per_eV_per_atom_in_ranges_from_the_fermi_level": {"−1.5 to 0 eV": 0.38, "−0.3 to 0 eV": 0.4, "0 to 0.3 eV": 0.35, "0 to 1.5 eV": 0.38}, "shares_at_the_fermi_level_percent": {"Ga 4p": 31, "Y 4d": 29, "Al 3p": 16, "Ga 4s": 15, "the rest": 9}, "states_at_the_fermi_level_per_eV_per_atom_of_its_element": {"Y 4d": 0.46, "Ga 4s": 0.12, "Ga 4p": 0.25, "Al 3p": 0.26}}, "structure": {"cell": {"a": 4.276, "c": 4.171}, "sites": [["Y", "1a", 0, 0, 0], ["Ga", "2e", 0, 0.5, 0.5], ["Al", "1c", 0.5, 0.5, 0]], "relaxed_in": "r²SCAN", "starting_structure": "a calculated one from the Alexandria database"}, "ground_state": {"method": "r²SCAN", "program": "our DFT code", "energy_above_hull_meV_per_atom": 84, "magnetic_order": "none"}, "notes_on_the_results": {"notes": ["Within 1.5 eV of the Fermi level the density of states, per eV and atom and averaged over about 0.1 eV, is highest (0.64) at the lower end of that range. Within 1.5 eV of the Fermi level it is lowest (0.26) at +0.40 eV."]}, "run_times": {"this_property": ["Our DFT code, r²SCAN single point with density of states (4 atoms, 576 k-points, 3,600-point k-mesh for the density of states): 17 s on 4 vCPUs (AMD EPYC)."]}}